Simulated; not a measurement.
{"formula": "Sr2Ca2Bi2Cu3O10", "space_group": "I4/mmm", "property": "magnetic ground state among collinear orders", "method": {"name": "r²SCAN", "program": "dft", "known_error": "On oxides and halides that come out as metals without a U in our tests, it told rightly whether a magnet has a net moment or is an antiferromagnet in 25 of 44, and gave moments to 32 of 38 that have no magnetic order. Its competing phases and elements may have used any of our builds. Put on one zero, their energies agreed within 0.13 meV per atom in nine of ten, but about one magnetic run in fifty ended in another state."}, "notes": ["The moments are spins alone, and a site's is that within a sphere whose radius is about 0.4 of its atom's shortest bond.", "A label such as Cu1 counts that element's sites, in the structure's order.", "The values with spin–orbit coupling rest on a further run, with no atom moved and the spins started along c. All the others leave it out.", "r²SCAN binds monovalent Cu in oxides too weakly against divalent Cu and the metal, by about 0.1 eV for each Cu atom in our test against measurement. So it makes Cu₂O unstable against CuO and Cu, though the real one is stable.", "Without a U, r²SCAN can turn an insulating oxide or halide with moments into a metal.", "r²SCAN can give a metal moments that are too large, or that the real one lacks, and can choose the wrong order."], "caution": "Some of these results are doubtful; see the notes after them.", "structure": {"cell": {"a": 3.747, "c": 37.525}, "sites": [["Sr", "4e", 0, 0, 0.3673], ["Ca", "4e", 0, 0, 0.4571], ["Bi", "4e", 0, 0, 0.2075], ["Cu", "2a", 0, 0, 0], ["Cu", "4e", 0, 0, 0.0838], ["O", "4c", 0, 0.5, 0], ["O", "4e", 0, 0, 0.1535], ["O", "4e", 0, 0, 0.2945], ["O", "8g", 0, 0.5, 0.0846]], "relaxed_in": "r²SCAN", "starting_structure": "a calculated one from the Materials Project"}, "values": {"magnetic_order": "antiferromagnetic", "kind_of_order_is_decided_in_this_method": true, "net_moment_μB_per_formula_unit": 0.0, "site_moments_μB": {"Cu1": [0.4, -0.4], "Cu2": [0.36, -0.36]}, "with_spin_orbit": {"sizes_of_spin_moments_μB": {"Cu": 0.37}}, "without_it_on_the_same_k_points": {"sizes_of_spin_moments_μB": {"Cu": 0.37}}, "list_of_orders": [{"order": "the ground state's order (spins opposed in all of the Cu1–Cu2 pairs at 3.15 Å, all of the Cu1–Cu1 pairs at 3.74 Å and all of the Cu2–Cu2 pairs at 3.74 Å)", "energy_meV_per_magnetic_atom": -25}, {"order": "spins opposed in none of the Cu1–Cu2 pairs at 3.15 Å, all of the Cu1–Cu1 pairs at 3.74 Å and all of the Cu2–Cu2 pairs at 3.74 Å", "energy_meV_per_magnetic_atom": -21}, {"order": "spins opposed in all of the Cu1–Cu2 pairs at 3.15 Å, none of the Cu1–Cu1 pairs at 3.74 Å and none of the Cu2–Cu2 pairs at 3.74 Å (0.2 μB on only 2/3 of the Cu)", "energy_meV_per_magnetic_atom": -1.7}, {"order": "no moments", "energy_meV_per_magnetic_atom": 0}]}, "ground_state": {"method": "r²SCAN", "program": "dft", "energy_above_hull_meV_per_atom": 81}, "notes_on_the_results": {"notes": ["By their coarse meshes of k-points, the list's energies can be several meV off.", "Spins are opposed in all of the Cu1–Cu2 pairs at 3.14 Å and in all of the Cu1–Cu1 pairs at 3.75 Å. The pairs that O bridges at over 140° are Cu–O–Cu at 3.75 Å (178 to 180°), all opposed.", "This is the lowest state found from 11 collinear starts. The list's distances and energies, per Cu, are from rougher runs with fewer k-points, on the structure relaxed from parallel spins. With the two compared states relaxed and with the full k-points, this state lies 24 meV per Cu below the state without moments."]}}